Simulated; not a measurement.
{"guest": "W", "face": "CoSi₂(111)", "about": "W in place of Si, from the face inwards. That bears on whether it gathers at the face of a growing film of CoSi2, or is buried in it. The face was cut from the crystal with a = 5.35 Å, with Si outermost. ", "method": "Plane-wave PAW DFT in VASP 6.6.1, with its usual datasets at 450 eV. rev-vdW-DF2 made the structures, from the proposals of the learned potential PET-MAD. RPBE, BEEF-vdW and r²SCAN+rVV10 are single points on those, with all lengths scaled to each one's own lattice. The face is an ideal one, in a small cell with no other defect, and energies are electronic unless they say otherwise. The slab is Co16Si32, 10.7 Å thick with its lowest 12 atoms held, in a cell of 0.50 nm² by 24.3 Å. Its k-mesh is 3×3 for structures and 5×5 for energies, which are extrapolated from a Gaussian smearing of 0.2 eV, and have a dipole correction. The slab's runs have no spin, and each state was tested for a magnet from one start in rev-vdW-DF2. Against rev-vdW-DF2's, lengths are +0.7% in RPBE, +0.2% in BEEF-vdW, -0.7% in r²SCAN+rVV10. The guest is counted from solid W, and the atom that it replaces from solid Si, which needn't be in equilibrium with this compound.", "search": "One Si atom was replaced in each of 4 of its planes. At each site, PET-MAD relaxed 32 starts up to 1.5 Å off the site, and DFT the lowest one or two that stayed within 2.4 Å of it and left the other atoms on theirs. Any structure in which whole planes of the film had slid was set aside, even if lower, since these values are for the unfaulted film. The guest may be lower between the atoms, on top of the face, or where a neighbour has filled the site, none of which is sought here, and nor is any barrier.", "known_errors": ["Our check against measurements, mostly quoted ones, had only lone atoms in pure metals, with no halogen and only two on a lattice site. It added the interstitials' zero-point energies. For the deepest H's energy against the enthalpy of solution in the bulk, in 14 cases (H), rev-vdW-DF2 was off by a mean 0.11 eV (24% of their mean size), and by 21% in the changes between them, which met our mark. The first figure is 42% in RPBE, 52% in BEEF-vdW and 23% in r²SCAN+rVV10. For the face's state against the deepest, beside the enthalpy of segregation, in 15 cases (C, S, Si and H), rev-vdW-DF2 was off by a mean 0.29 eV (23% of their mean size), and by 56% in the changes between them, which missed our mark. The first figure is 25% in RPBE, 25% in BEEF-vdW and 30% in r²SCAN+rVV10. Those on a lattice site were off by 0.70 eV (50%) and 0.75 eV (79%), against measurements that we had marked beforehand as weak.", "In random samples, the differences between a case's states and tops moved by a mean 0.01 eV (1% of their mean size) and at most 0.10 eV, in 174 cases, with two more k-points each way in rev-vdW-DF2. Lone atoms' formation energies then moved by a mean 0.01 eV (1% of their mean size) and at most 0.14 eV, in 171 cases. The Bader charges' grid wasn't tested.", "Our DFT code, a second code with its own datasets, differed on the energies between states and tops by a mean 0.02 eV (1% of their mean size) and at most 0.14 eV, in 122 cases, and in r²SCAN+rVV10 by a mean 0.02 eV (1% of their mean size) and at most 0.15 eV, in 122 cases. It didn't repeat the formation energies.", "On lattice sites, a larger slab moved those differences in rev-vdW-DF2 by a mean 0.11 eV (13% of their mean size) and at most 0.53 eV, in 18 cases, and the formation energies by a mean 0.09 eV (5% of their mean size) and at most 0.59 eV, in 20 cases.", "Between the atoms, a larger slab moved those differences in rev-vdW-DF2 by a mean 0.08 eV (4% of their mean size) and at most 0.37 eV, in 9 cases, and the formation energies by a mean 0.05 eV (4% of their mean size) and at most 0.20 eV, in 9 cases.", "With three times the starts, on the same potential, 1 of 119 states and 1 of 15 tops were new or over 0.05 eV lower."], "sites": [{"site_under_the_outermost_atoms_Å": 0.0, "the_guest_lies": "beside or over the vacancy, rather than in it", "formation_energy_eV": {"rev-vdW-DF2": 1.45, "RPBE": 1.13, "BEEF-vdW": 1.13, "r²SCAN+rVV10": 1.5, "range": "0.37 eV, 28% of their mean size", "signs": "agree"}, "energy_over_that_at_6.1_Å_eV": {"rev-vdW-DF2": 0.62, "RPBE": 0.33, "BEEF-vdW": 0.23, "r²SCAN+rVV10": 0.53, "range": "0.39 eV, 91% of their mean size", "signs": "agree"}, "in_rev-vdW-DF2": {"move_off_the_site_Å": 2.05, "height_over_the_clean_face's_outermost_atoms_Å": -2.05, "nearest_neighbours_Å": {"Si": [2.46, 2.46, 2.46, 2.52, 2.52, 2.52, 2.57], "Co": [2.59, 2.59, 2.59, 2.73, 2.73, 2.74]}, "bader_charge_e": 0.32, "largest_move_of_a_film_atom_Å": 0.31, "it_and_its_neighbours_Å": "W 0.00 0.00 -2.05; Si -2.02 -1.17 -1.25; Si 2.02 -1.17 -1.25; Si 0.00 2.33 -1.25; Si 2.00 1.15 -3.06; Si 0.00 -2.31 -3.06; Si -2.00 1.15 -3.06; Si 0.00 0.00 -4.62; Co 0.00 -2.23 -0.72; Co 1.93 1.11 -0.72; Co -1.93 1.11 -0.72; Co 1.89 -1.09 -3.69; Co 0.00 2.19 -3.69; Co -1.89 -1.09 -3.69"}}, {"site_under_the_outermost_atoms_Å": 1.5, "the_guest_lies": "in the site", "formation_energy_eV": {"rev-vdW-DF2": 1.02, "RPBE": 0.97, "BEEF-vdW": 1.09, "r²SCAN+rVV10": 1.11, "range": "0.14 eV, 13% of their mean size", "signs": "agree"}, "energy_over_that_at_6.1_Å_eV": {"rev-vdW-DF2": 0.19, "RPBE": 0.17, "BEEF-vdW": 0.18, "r²SCAN+rVV10": 0.14, "range": "0.05 eV, 29% of their mean size", "signs": "agree"}, "in_rev-vdW-DF2": {"move_off_the_site_Å": 0.14, "height_over_the_clean_face's_outermost_atoms_Å": -1.32, "nearest_neighbours_Å": {"Co": [2.31, 2.31, 2.31, 2.4], "Si": [2.61, 2.61, 2.61, 2.74, 2.74, 2.74]}, "bader_charge_e": 0.71, "largest_move_of_a_film_atom_Å": 0.09, "it_and_its_neighbours_Å": "W 0.00 0.00 -1.32; Co 1.91 -1.11 -0.64; Co -1.91 -1.11 -0.64; Co 0.00 2.21 -0.64; Co 0.00 0.00 -3.72; Si -1.94 1.12 0.02; Si 1.94 1.12 0.02; Si 0.00 -2.24 0.02; Si 1.90 -1.10 -2.97; Si 0.00 2.19 -2.97; Si -1.90 -1.10 -2.97"}}, {"site_under_the_outermost_atoms_Å": 4.5, "the_guest_lies": "in the site", "formation_energy_eV": {"rev-vdW-DF2": 0.85, "RPBE": 0.82, "BEEF-vdW": 0.92, "r²SCAN+rVV10": 1.0, "range": "0.18 eV, 20% of their mean size", "signs": "agree"}, "energy_over_that_at_6.1_Å_eV": {"rev-vdW-DF2": 0.02, "RPBE": 0.02, "BEEF-vdW": 0.02, "r²SCAN+rVV10": 0.02, "range": "0.00 eV, of values near zero", "signs": "too near zero to tell"}, "in_rev-vdW-DF2": {"move_off_the_site_Å": 0.05, "height_over_the_clean_face's_outermost_atoms_Å": -4.49, "nearest_neighbours_Å": {"Co": [2.33, 2.33, 2.33, 2.36], "Si": [2.69, 2.69, 2.69, 2.71, 2.71, 2.71]}, "bader_charge_e": 0.73, "largest_move_of_a_film_atom_Å": 0.15, "it_and_its_neighbours_Å": "W 0.00 0.00 -4.49; Co -1.91 -1.10 -3.71; Co 0.00 2.20 -3.71; Co 1.91 -1.10 -3.71; Co 0.00 0.00 -6.85; Si -1.89 -1.09 -6.06; Si 0.00 2.19 -6.06; Si 1.89 -1.09 -6.06; Si -1.90 1.10 -2.90; Si 1.90 1.10 -2.90; Si 0.00 -2.20 -2.90"}}, {"site_under_the_outermost_atoms_Å": 6.1, "the_guest_lies": "in the site", "formation_energy_eV": {"rev-vdW-DF2": 0.83, "RPBE": 0.8, "BEEF-vdW": 0.9, "r²SCAN+rVV10": 0.97, "range": "0.17 eV, 19% of their mean size", "signs": "agree"}, "in_rev-vdW-DF2": {"move_off_the_site_Å": 0.03, "height_over_the_clean_face's_outermost_atoms_Å": -6.06, "nearest_neighbours_Å": {"Co": [2.33, 2.33, 2.33, 2.36], "Si": [2.69, 2.69, 2.69, 2.71, 2.71, 2.71]}, "bader_charge_e": 0.73, "largest_move_of_a_film_atom_Å": 0.13, "it_and_its_neighbours_Å": "W 0.00 0.00 -6.06; Co -1.90 1.10 -6.84; Co 0.00 -2.20 -6.84; Co 1.90 1.10 -6.84; Co 0.00 0.00 -3.70; Si -1.89 1.09 -4.48; Si 0.00 -2.18 -4.48; Si 1.89 1.09 -4.48; Si 1.90 -1.10 -7.65; Si -1.90 -1.10 -7.65; Si 0.00 2.20 -7.65"}}], "run_times": ["rev-vdW-DF2 single points on a crystal at several volumes in VASP, 3 runs (1 to 3 atoms): 390 to 403 s each on 16 vCPUs (AMD EPYC).", "RPBE single points on a crystal at several volumes in VASP, 3 runs (1 to 3 atoms): 21 to 37 s each on 16 vCPUs (AMD EPYC).", "BEEF-vdW single points on a crystal at several volumes in VASP, 3 runs (1 to 3 atoms): 228 to 445 s each on 16 vCPUs (AMD EPYC, Intel Xeon).", "r²SCAN+rVV10 single points on a crystal at several volumes in VASP, 3 runs (1 to 3 atoms): 94 to 367 s each on 16 vCPUs (AMD EPYC).", "a search with the learned potential PET-MAD, 5 runs (48 atoms): 44 to 54 s each on 16 vCPUs (AMD EPYC).", "rev-vdW-DF2 relaxation of a slab in VASP, with the learned potential PET-MAD choosing the steps, 6 runs (48 atoms): 300 to 385 s each on 16 vCPUs (AMD EPYC, Intel Xeon).", "rev-vdW-DF2 single point on a slab in VASP, with Bader's charges by critic2, 5 runs (48 atoms): 363 to 617 s each on 16 vCPUs (AMD EPYC, Intel Xeon).", "RPBE, BEEF-vdW and r²SCAN+rVV10 single points on a slab in VASP, 5 runs (48 atoms): 1,132 to 1,868 s each on 16 vCPUs (AMD EPYC, Intel Xeon).", "rev-vdW-DF2 test for spin in VASP, 5 runs (48 atoms): 468 to 1,321 s each on 16 vCPUs (AMD EPYC, Intel Xeon)."]}